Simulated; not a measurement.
{"series": "F as an interstitial at the grain boundaries of CoSi (B20)", "what_changes": "the boundary", "about": "These values are gathered from the members' own records, and the series may have further members that aren't given here. A pair of members is compared in the methods that have both. The methods disagree on it if two put it in opposite orders, each by more than any stated margin, and it's otherwise too close to tell if one is within that margin. Signs are counted likewise. A percentage is null where the mean size is within the margin. Agreement between methods doesn't show that they're right.", "quantities": [{"quantity": "segregation energy, in eV: the guest's lowest form at the boundary less its lowest in the bulk, so negative where it's bound", "methods_and_checks": ["A guest is kept to its named sort of site, in the bulk too, though it may prefer another. In our tests on 6 cases in conducting compounds, twice the area moved the lowest segregation energy by 0.03 eV on average (3% of the mean size, and at most 0.05 eV), and the change in the work of separation by 0.02 eV on average (2% of the mean size, and at most 0.03 eV). Harder searches on other potentials found a form over 0.05 eV lower, in the bulk or at the boundary, in 1 of 20 random cases, and on the faces in 1 of 20. The wider cells were of NiAl, RuAl and TiN, the searches were in those, ZrN and TaN, and neither had a silicide or an antisite. An added guest in a conducting compound has many forms. Too few measurements could be compared to pass or fail our segregation energies in conducting compounds. Against the only one, a loosely measured free energy in NiAl, r²SCAN bound the guest too strongly, by 438% of the measured size."], "members": [{"member": "(110) twin boundary"}, {"member": "Σ5 (210) twin boundary"}, {"member": "Σ3 (112) twin boundary"}, {"member": "Σ3 (111) twin boundary"}]}, {"quantity": "change in the ideal work of separation, in eV for each guest, when the boundary is parted into two free faces, with the guest in its lowest form on or just under either face", "methods_and_checks": ["A guest is kept to its named sort of site, in the bulk too, though it may prefer another. In our tests on 6 cases in conducting compounds, twice the area moved the lowest segregation energy by 0.03 eV on average (3% of the mean size, and at most 0.05 eV), and the change in the work of separation by 0.02 eV on average (2% of the mean size, and at most 0.03 eV). Harder searches on other potentials found a form over 0.05 eV lower, in the bulk or at the boundary, in 1 of 20 random cases, and on the faces in 1 of 20. The wider cells were of NiAl, RuAl and TiN, the searches were in those, ZrN and TaN, and neither had a silicide or an antisite. An added guest in a conducting compound has many forms. Too few measurements could be compared to pass or fail our changes to cohesion in conducting compounds. r²SCAN had the right sign for 0 of 2 guests that mechanical tests find to strengthen NiAl's boundaries, or for 2 of 2 with the guest left where the cut finds it. No other compound was checked."], "members": [{"member": "(110) twin boundary"}, {"member": "Σ5 (210) twin boundary"}, {"member": "Σ3 (112) twin boundary"}, {"member": "Σ3 (111) twin boundary"}]}]}